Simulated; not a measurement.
{"material": "amorphous Nb₀.₈Ti₀.₂O₂.₄ on Si", "family": "amorphous insulators on silicon, germanium and other cubic channels", "design": {"channel": "Si", "host": "Nb", "guest": "Ti", "share": 0.2, "nitrogen": 0}, "what": "one periodic stack of amorphous Nb₀.₈Ti₀.₂O₂.₄ and Si(001), with two interfaces", "formula": "Nb28Ti7O100Si88", "method": "A stack is periodic, with two abrupt interfaces on Si(001), and has no native oxide, interlayer, hydrogen or fixed charge. The insulator has just enough extra anions to take the electrons of the faces' cut bonds. The insulator was melted and quenched between the faces by the learned potential PET-MAD, with every mass set to 25 u, under restraints that keep the channel whole, its back bonds free of anions, the anions apart and the film unpolarised. Then r²SCAN relaxed it for up to about eight steps at one k-point, with the channel's inner planes held, and lined up the two sides by the potentials at their atoms. The insulator's edges are medians over 6 cells of the glass alone, which PET-MAD quenched and r²SCAN relaxed. They are from PBE0 with 1/ε∞ of exact exchange, in one snapshot of PET-MAD's zero-point and 300 K vibrations. The channel's edges are HSE06's at r²SCAN's lattice, with the valence edge raised as spin–orbit coupling raises r²SCAN's. The code is our DFT code, but for the channel's lattice and spin–orbit shift and the glass's ε∞, which are VASP's.", "check_against_measurements": {"summary": "This method failed its check, against internal photoemission from one group on 12 channels and photoemission from seven groups on silicon. Between channels, a change in the insulator's conduction edge over the channel's valence edge was 0.68 eV off (root mean square), where 0.5 was allowed and predicting no change gives 0.70. A change of insulator was 0.69 eV off for electrons, against 0.64, and 0.87 for holes, against 0.92. Without silica, both were about twice as far off as predicting no change. Against internal photoemission, the conduction edges of insulators other than silica lay 0.5 eV too low on silicon, on average, and 0.5 eV too high on germanium. Barriers for holes were 0.7 eV too high on average, and Al₂O₃'s and HfO₂'s on silicon 0.9 to 2.3 eV too high. Nine of the alloy channels weren't compared, SiGe among them. The channel's gap, which the barrier for electrons subtracts, is unchecked, as are the density, the permittivity and the bonds.", "properties": {}}, "caveats": ["The potential feels no long-range field, and it sets where the ions near the interface end up, and so the interface's dipole. Melting eight pairs again in r²SCAN moved their mean barriers by up to 0.7 eV, and the standard errors leave that out.", "A stack has a gap if r²SCAN gives it over 0.3 eV at its one k-point. The others are averaged in, and the mean is unsound if they are the majority.", "By our own rule, a cell is partly crystallised if its cations' strongest Bragg peak is over half a perfect crystal's. Glassy ones have 0.15 to 0.4 of it, and some lie between.", "The hybrid's gaps of these glasses can miss those of real films by about 2 eV either way. Silica's is 9.9 eV against a measured 8.9 (Afanas'ev and Stesmans, 2000)."], "this_stack": {"electron_barrier_ev": 0.197, "hole_barrier_ev": 3.981, "r2scan_gap_at_one_k_point_ev": 0.554}, "mean_of_all_stacks": {"electron_barrier_ev": null, "hole_barrier_ev": null, "percent_with_a_gap": 40.0}, "partly_crystallised": false, "strongest_bragg_peak_of_the_cations": 0.249, "mean_atom_of_the_channel_faces": {"bonds_to_insulator_anions": 2.0, "bonds_to_insulator_cations": 0.0, "bonds_along_the_face": 0.0, "share_with_under_four_bonds": 0.0}, "largest_force_left_ev_angstrom": 0.17, "quench_ps": 13.8, "structure_from_learned_potential": {"lattice_angstrom": [[10.88, 0.0, 0.0], [0.0, 10.88, 0.0], [0.0, 0.0, 34.937]], "sites_fractional": [["Si", 0.0192, 0.0216, 0.3845], ["Si", 0.222, 0.2278, 0.3867], ["Si", 0.0096, 0.5271, 0.3874], ["Si", 0.2229, 0.728, 0.386], ["Si", 0.5171, 0.0387, 0.3947], ["Si", 0.7366, 0.2379, 0.393], ["Si", 0.5167, 0.5188, 0.3913], ["Si", 0.7123, 0.7352, 0.3875], ["Si", 0.1166, 0.3768, 0.3506], ["Si", 0.3758, 0.1294, 0.3509], ["Si", 0.1262, 0.877, 0.3478], ["Si", 0.374, 0.6222, 0.3512], ["Si", 0.6264, 0.3769, 0.3528], ["Si", 0.8712, 0.1307, 0.3504], ["Si", 0.6095, 0.8841, 0.3523], ["Si", 0.8654, 0.6328, 0.3501], ["Si", 0.9966, 0.2514, 0.311], ["Si", 0.2554, 0.0014, 0.3111], ["Si", 0.9972, 0.7512, 0.3109], ["Si", 0.249, 0.4975, 0.312], ["Si", 0.5013, 0.2537, 0.3122], ["Si", 0.747, 0.9988, 0.3128], ["Si", 0.4956, 0.7519, 0.3121], ["Si", 0.7493, 0.4989, 0.3119], ["Si", 0.125, 0.125, 0.2725], ["Si", 0.375, 0.375, 0.2725], ["Si", 0.125, 0.625, 0.2725], ["Si", 0.375, 0.875, 0.2725], ["Si", 0.625, 0.125, 0.2725], ["Si", 0.875, 0.375, 0.2725], ["Si", 0.625, 0.625, 0.2725], ["Si", 0.875, 0.875, 0.2725], ["Si", 0.0, 0.0, 0.2336], ["Si", 0.25, 0.25, 0.2336], ["Si", 0.0, 0.5, 0.2336], ["Si", 0.25, 0.75, 0.2336], ["Si", 0.5, 0.0, 0.2336], ["Si", 0.75, 0.25, 0.2336], ["Si", 0.5, 0.5, 0.2336], ["Si", 0.75, 0.75, 0.2336], ["Si", 0.125, 0.375, 0.1946], ["Si", 0.375, 0.125, 0.1946], ["Si", 0.125, 0.875, 0.1946], ["Si", 0.375, 0.625, 0.1946], ["Si", 0.625, 0.375, 0.1946], ["Si", 0.875, 0.125, 0.1946], ["Si", 0.625, 0.875, 0.1946], ["Si", 0.875, 0.625, 0.1946], ["Si", 0.0, 0.25, 0.1557], ["Si", 0.25, 0.0, 0.1557], ["Si", 0.0, 0.75, 0.1557], ["Si", 0.25, 0.5, 0.1557], ["Si", 0.5, 0.25, 0.1557], ["Si", 0.75, 0.0, 0.1557], ["Si", 0.5, 0.75, 0.1557], ["Si", 0.75, 0.5, 0.1557], ["Si", 0.125, 0.125, 0.1168], ["Si", 0.375, 0.375, 0.1168], ["Si", 0.125, 0.625, 0.1168], ["Si", 0.375, 0.875, 0.1168], ["Si", 0.625, 0.125, 0.1168], ["Si", 0.875, 0.375, 0.1168], ["Si", 0.625, 0.625, 0.1168], ["Si", 0.875, 0.875, 0.1168], ["Si", 0.0026, 0.9983, 0.0754], ["Si", 0.2463, 0.2532, 0.0763], ["Si", 0.0008, 0.5026, 0.0775], ["Si", 0.2479, 0.7505, 0.0781], ["Si", 0.4981, 0.0072, 0.0762], ["Si", 0.7503, 0.2461, 0.0778], ["Si", 0.5032, 0.4994, 0.078], ["Si", 0.7412, 0.7556, 0.0779], ["Si", 0.1328, 0.3895, 0.0362], ["Si", 0.3675, 0.1268, 0.0356], ["Si", 0.1207, 0.8602, 0.0357], ["Si", 0.383, 0.6364, 0.0409], ["Si", 0.6091, 0.3546, 0.0409], ["Si", 0.8792, 0.1287, 0.0363], ["Si", 0.6241, 0.8859, 0.0365], ["Si", 0.8576, 0.6181, 0.0418], ["Si", 0.9843, 0.2831, 0.0001], ["Si", 0.266, 0.968, 0.9982], ["Si", 0.9576, 0.7528, 0.0008], ["Si", 0.2816, 0.509, 0.9982], ["Si", 0.4375, 0.2738, 0.9889], ["Si", 0.7737, 0.9835, 0.9965], ["Si", 0.4832, 0.7753, 0.9985], ["Si", 0.754, 0.4627, 0.0056], ["O", 0.1971, 0.9123, 0.6527], ["O", 0.262, 0.7138, 0.7384], ["O", 0.0589, 0.5582, 0.7758], ["O", 0.117, 0.9411, 0.8578], ["Ti", 0.5272, 0.9038, 0.6513], ["Nb", 0.9214, 0.3314, 0.881], ["Nb", 0.2615, 0.5965, 0.9032], ["Nb", 0.2865, 0.017, 0.5894], ["O", 0.3163, 0.2136, 0.733], ["O", 0.9328, 0.2376, 0.6304], ["O", 0.7944, 0.2956, 0.4328], ["Nb", 0.4289, 0.6872, 0.7289], ["O", 0.1192, 0.2998, 0.5657], ["O", 0.5903, 0.3454, 0.7357], ["O", 0.6344, 0.7859, 0.6322], ["O", 0.1175, 0.6263, 0.3967], ["Ti", 0.7223, 0.6419, 0.6251], ["Nb", 0.7762, 0.9888, 0.897], ["O", 0.8778, 0.5369, 0.6156], ["O", 0.9528, 0.6794, 0.9596], ["O", 0.4366, 0.6119, 0.9028], ["O", 0.6596, 0.0192, 0.6556], ["O", 0.0376, 0.8561, 0.7175], ["O", 0.0807, 0.699, 0.6211], ["O", 0.2318, 0.449, 0.8893], ["Ti", 0.8582, 0.2884, 0.675], ["O", 0.5784, 0.4111, 0.9013], ["O", 0.4022, 0.4211, 0.9877], ["O", 0.7255, 0.6403, 0.57], ["O", 0.3745, 0.8722, 0.9838], ["Nb", 0.9036, 0.5543, 0.8022], ["O", 0.5501, 0.9758, 0.5094], ["O", 0.8936, 0.6762, 0.7503], ["O", 0.985, 0.5228, 0.5114], ["O", 0.7806, 0.2715, 0.849], ["O", 0.0962, 0.7992, 0.7923], ["O", 0.211, 0.8619, 0.573], ["O", 0.1224, 0.1219, 0.3986], ["O", 0.8748, 0.3825, 0.9925], ["O", 0.2631, 0.7775, 0.4282], ["O", 0.9955, 0.1233, 0.8171], ["O", 0.8529, 0.1396, 0.7017], ["Nb", 0.1889, 0.1748, 0.9319], ["O", 0.0807, 0.6491, 0.6897], ["O", 0.9336, 0.4895, 0.9041], ["O", 0.4587, 0.2329, 0.4829], ["O", 0.7674, 0.4784, 0.4996], ["Ti", 0.7748, 0.7076, 0.7167], ["O", 0.9248, 0.9261, 0.6492], ["O", 0.0296, 0.8393, 0.481], ["O", 0.7533, 0.1717, 0.7819], ["O", 0.619, 0.6248, 0.401], ["Ti", 0.6287, 0.581, 0.7861], ["O", 0.9706, 0.7257, 0.5513], ["O", 0.6446, 0.6059, 0.7283], ["O", 0.5571, 0.2357, 0.9632], ["Nb", 0.0057, 0.5332, 0.6505], ["O", 0.2596, 0.6947, 0.8513], ["O", 0.955, 0.4883, 0.4293], ["O", 0.228, 0.2639, 0.8164], ["O", 0.2386, 0.5788, 0.9592], ["O", 0.6281, 0.1128, 0.892], ["Nb", 0.8621, 0.8848, 0.4622], ["O", 0.0039, 0.304, 0.4923], ["O", 0.1115, 0.0759, 0.5957], ["O", 0.8761, 0.8746, 0.9925], ["O", 0.1532, 0.1962, 0.6718], ["Nb", 0.1034, 0.227, 0.62], ["Nb", 0.8021, 0.99, 0.6818], ["O", 0.3213, 0.2412, 0.9556], ["Nb", 0.6484, 0.3128, 0.784], ["O", 0.3056, 0.1731, 0.6197], ["O", 0.5673, 0.4468, 0.8102], ["O", 0.1136, 0.4202, 0.6324], ["Nb", 0.0667, 0.8275, 0.664], ["O", 0.1967, 0.0262, 0.9599], ["O", 0.3446, 0.0793, 0.5449], ["Ti", 0.827, 0.1204, 0.8263], ["O", 0.5036, 0.2084, 0.798], ["O", 0.7979, 0.7446, 0.4966], ["O", 0.6312, 0.135, 0.4022], ["O", 0.7763, 0.448, 0.7777], ["O", 0.4264, 0.5341, 0.7055], ["O", 0.7574, 0.8068, 0.4248], ["O", 0.4539, 0.014, 0.4355], ["O", 0.6088, 0.5394, 0.6457], ["Nb", 0.1135, 0.7744, 0.8459], ["Nb", 0.1501, 0.1126, 0.8411], ["O", 0.8609, 0.8364, 0.9026], ["O", 0.6846, 0.5028, 0.9663], ["Ti", 0.3737, 0.3544, 0.4612], ["Nb", 0.5605, 0.4281, 0.6853], ["Nb", 0.1291, 0.7109, 0.5672], ["O", 0.9568, 0.9555, 0.4201], ["O", 0.8081, 0.2924, 0.9238], ["Nb", 0.1957, 0.8212, 0.4768], ["O", 0.7275, 0.6387, 0.9], ["Nb", 0.3335, 0.1835, 0.6762], ["Nb", 0.0861, 0.7071, 0.7459], ["O", 0.4629, 0.462, 0.4311], ["O", 0.9583, 0.6721, 0.8455], ["O", 0.9375, 0.427, 0.6893], ["O", 0.9492, 0.4239, 0.8339], ["O", 0.4273, 0.9369, 0.6115], ["O", 0.4202, 0.0459, 0.6791], ["O", 0.2261, 0.7118, 0.5147], ["Nb", 0.5951, 0.5791, 0.9255], ["O", 0.8926, 0.0984, 0.8866], ["O", 0.1726, 0.5421, 0.5626], ["O", 0.2679, 0.0419, 0.8031], ["Nb", 0.3396, 0.1867, 0.7849], ["Nb", 0.4295, 0.056, 0.4914], ["O", 0.7387, 0.0165, 0.9525], ["O", 0.2578, 0.1169, 0.886], ["Nb", 0.8334, 0.624, 0.5295], ["Nb", 0.6432, 0.2609, 0.917], ["O", 0.7036, 0.3333, 0.6694], ["Nb", 0.1202, 0.4143, 0.5281], ["O", 0.0965, 0.7014, 0.9011], ["O", 0.5488, 0.7083, 0.9625], ["O", 0.8304, 0.6785, 0.6692], ["O", 0.8016, 0.0146, 0.4817], ["O", 0.4441, 0.32, 0.667], ["O", 0.4934, 0.686, 0.7784], ["O", 0.7515, 0.9797, 0.8417], ["Nb", 0.9184, 0.6662, 0.907], ["O", 0.2696, 0.9678, 0.4853], ["O", 0.477, 0.8065, 0.6939], ["O", 0.2784, 0.2825, 0.4262], ["O", 0.0732, 0.244, 0.8837], ["O", 0.0481, 0.2405, 0.9597], ["O", 0.2584, 0.4091, 0.4961], ["Nb", 0.8845, 0.3958, 0.4696], ["O", 0.7495, 0.8771, 0.718], ["O", 0.7483, 0.6507, 0.8118]]}, "structure_after_r2scan": {"lattice_angstrom": [[10.88, 0.0, 0.0], [0.0, 10.88, 0.0], [0.0, 0.0, 34.937]], "sites_fractional": [["Si", 0.0197, 0.02, 0.3855], ["Si", 0.2247, 0.2224, 0.385], ["Si", 0.0161, 0.5219, 0.3869], ["Si", 0.2291, 0.718, 0.3841], ["Si", 0.5188, 0.0301, 0.3908], ["Si", 0.7376, 0.2259, 0.3909], ["Si", 0.5233, 0.5145, 0.3914], ["Si", 0.7139, 0.7337, 0.3892], ["Si", 0.1201, 0.3735, 0.35], ["Si", 0.3773, 0.1257, 0.3493], ["Si", 0.1271, 0.8726, 0.3497], ["Si", 0.379, 0.6142, 0.3503], ["Si", 0.6308, 0.3733, 0.353], ["Si", 0.874, 0.1239, 0.3492], ["Si", 0.614, 0.8774, 0.3513], ["Si", 0.8678, 0.6306, 0.3521], ["Si", 0.9966, 0.2501, 0.3106], ["Si", 0.2525, 0.9982, 0.311], ["Si", 0.997, 0.75, 0.3116], ["Si", 0.2494, 0.4958, 0.3111], ["Si", 0.5024, 0.2539, 0.3118], ["Si", 0.7468, 0.9964, 0.3117], ["Si", 0.4959, 0.7493, 0.3114], ["Si", 0.7509, 0.4992, 0.3122], ["Si", 0.125, 0.125, 0.2725], ["Si", 0.375, 0.375, 0.2725], ["Si", 0.125, 0.625, 0.2725], ["Si", 0.375, 0.875, 0.2725], ["Si", 0.625, 0.125, 0.2725], ["Si", 0.875, 0.375, 0.2725], ["Si", 0.625, 0.625, 0.2725], ["Si", 0.875, 0.875, 0.2725], ["Si", 0.0, 0.0, 0.2336], ["Si", 0.25, 0.25, 0.2336], ["Si", 0.0, 0.5, 0.2336], ["Si", 0.25, 0.75, 0.2336], ["Si", 0.5, 0.0, 0.2336], ["Si", 0.75, 0.25, 0.2336], ["Si", 0.5, 0.5, 0.2336], ["Si", 0.75, 0.75, 0.2336], ["Si", 0.125, 0.375, 0.1946], ["Si", 0.375, 0.125, 0.1946], ["Si", 0.125, 0.875, 0.1946], ["Si", 0.375, 0.625, 0.1946], ["Si", 0.625, 0.375, 0.1946], ["Si", 0.875, 0.125, 0.1946], ["Si", 0.625, 0.875, 0.1946], ["Si", 0.875, 0.625, 0.1946], ["Si", 0.0, 0.25, 0.1557], ["Si", 0.25, 0.0, 0.1557], ["Si", 0.0, 0.75, 0.1557], ["Si", 0.25, 0.5, 0.1557], ["Si", 0.5, 0.25, 0.1557], ["Si", 0.75, 0.0, 0.1557], ["Si", 0.5, 0.75, 0.1557], ["Si", 0.75, 0.5, 0.1557], ["Si", 0.125, 0.125, 0.1168], ["Si", 0.375, 0.375, 0.1168], ["Si", 0.125, 0.625, 0.1168], ["Si", 0.375, 0.875, 0.1168], ["Si", 0.625, 0.125, 0.1168], ["Si", 0.875, 0.375, 0.1168], ["Si", 0.625, 0.625, 0.1168], ["Si", 0.875, 0.875, 0.1168], ["Si", 0.0048, 0.9952, 0.0762], ["Si", 0.2492, 0.2489, 0.0765], ["Si", 0.0035, 0.5003, 0.077], ["Si", 0.2493, 0.7493, 0.0778], ["Si", 0.4997, 0.0046, 0.0767], ["Si", 0.7545, 0.2421, 0.0802], ["Si", 0.5011, 0.5024, 0.0795], ["Si", 0.7458, 0.7531, 0.0775], ["Si", 0.1348, 0.3823, 0.0364], ["Si", 0.3712, 0.123, 0.0357], ["Si", 0.128, 0.8653, 0.035], ["Si", 0.3819, 0.631, 0.0405], ["Si", 0.6271, 0.3684, 0.0457], ["Si", 0.8769, 0.1235, 0.0392], ["Si", 0.6288, 0.8856, 0.037], ["Si", 0.8669, 0.6207, 0.04], ["Si", 0.9827, 0.271, 0.0042], ["Si", 0.277, 0.9664, 0.9964], ["Si", 0.968, 0.7592, 0.0006], ["Si", 0.2877, 0.492, 0.9993], ["Si", 0.4851, 0.2793, 0.0051], ["Si", 0.7782, 0.9844, 0.9968], ["Si", 0.4899, 0.7703, 0.0015], ["Si", 0.7657, 0.4644, 0.0054], ["O", 0.2439, 0.8738, 0.6475], ["O", 0.3125, 0.6787, 0.7334], ["O", 0.1034, 0.5414, 0.7756], ["O", 0.1437, 0.9313, 0.8519], ["Ti", 0.5751, 0.8736, 0.6468], ["Nb", 0.9277, 0.3459, 0.8813], ["Nb", 0.2769, 0.5971, 0.9043], ["Nb", 0.3235, 0.971, 0.5868], ["O", 0.3687, 0.1794, 0.7281], ["O", 0.9751, 0.1986, 0.6281], ["O", 0.8023, 0.2753, 0.4314], ["Nb", 0.4822, 0.6586, 0.7246], ["O", 0.146, 0.2625, 0.563], ["O", 0.6474, 0.3308, 0.7333], ["O", 0.6851, 0.7561, 0.631], ["O", 0.1222, 0.6215, 0.3989], ["Ti", 0.7687, 0.6079, 0.6234], ["Nb", 0.7914, 0.007, 0.8964], ["O", 0.9178, 0.4969, 0.6148], ["O", 0.9703, 0.69, 0.9579], ["O", 0.453, 0.6197, 0.9053], ["O", 0.7042, 0.9939, 0.6514], ["O", 0.0927, 0.8257, 0.7133], ["O", 0.1153, 0.6636, 0.6185], ["O", 0.2497, 0.4614, 0.8823], ["Ti", 0.9029, 0.2569, 0.6718], ["O", 0.5796, 0.4136, 0.9024], ["O", 0.4085, 0.403, 0.9927], ["O", 0.757, 0.6048, 0.5692], ["O", 0.3838, 0.8653, 0.9845], ["Nb", 0.9432, 0.5509, 0.8003], ["O", 0.5675, 0.9508, 0.5007], ["O", 0.9417, 0.659, 0.7476], ["O", 0.0013, 0.4926, 0.5095], ["O", 0.7999, 0.2704, 0.8383], ["O", 0.1481, 0.7783, 0.7876], ["O", 0.2492, 0.8188, 0.5707], ["O", 0.1233, 0.1211, 0.3991], ["O", 0.8786, 0.3738, 0.9929], ["O", 0.287, 0.7623, 0.4254], ["O", 0.0327, 0.1253, 0.816], ["O", 0.9006, 0.1101, 0.6994], ["Nb", 0.1706, 0.1717, 0.933], ["O", 0.1253, 0.6146, 0.6873], ["O", 0.9334, 0.5074, 0.9011], ["O", 0.4692, 0.2093, 0.4802], ["O", 0.7817, 0.453, 0.4969], ["Ti", 0.8239, 0.6868, 0.7135], ["O", 0.9716, 0.8968, 0.6458], ["O", 0.0442, 0.8118, 0.472], ["O", 0.7968, 0.1538, 0.7765], ["O", 0.6208, 0.623, 0.4031], ["Ti", 0.6691, 0.5707, 0.7846], ["O", 0.9934, 0.6968, 0.5493], ["O", 0.6882, 0.6, 0.7279], ["O", 0.5627, 0.228, 0.9679], ["Nb", 0.0508, 0.4989, 0.6479], ["O", 0.296, 0.7007, 0.853], ["O", 0.9661, 0.4708, 0.4287], ["O", 0.272, 0.2421, 0.8069], ["O", 0.2515, 0.5572, 0.9587], ["O", 0.6437, 0.1277, 0.8923], ["Nb", 0.8724, 0.8734, 0.4624], ["O", 0.0194, 0.2755, 0.4899], ["O", 0.1497, 0.036, 0.5941], ["O", 0.8801, 0.8758, 0.9916], ["O", 0.1957, 0.1608, 0.669], ["Nb", 0.1456, 0.1886, 0.6165], ["Nb", 0.8482, 0.9657, 0.6768], ["O", 0.2805, 0.2647, 0.9517], ["Nb", 0.7015, 0.3007, 0.7855], ["O", 0.3448, 0.1366, 0.6157], ["O", 0.6085, 0.4351, 0.808], ["O", 0.1582, 0.3843, 0.6308], ["Nb", 0.1108, 0.793, 0.6597], ["O", 0.2154, 0.0157, 0.9566], ["O", 0.3746, 0.0398, 0.5432], ["Ti", 0.8625, 0.1166, 0.8229], ["O", 0.5514, 0.1991, 0.7951], ["O", 0.8202, 0.7162, 0.4936], ["O", 0.6302, 0.1269, 0.4022], ["O", 0.8172, 0.4434, 0.7754], ["O", 0.4811, 0.5016, 0.7038], ["O", 0.7508, 0.8115, 0.4268], ["O", 0.4518, 0.997, 0.4309], ["O", 0.6602, 0.508, 0.6464], ["Nb", 0.1485, 0.7648, 0.8419], ["Nb", 0.1932, 0.0934, 0.8329], ["O", 0.8778, 0.8505, 0.9004], ["O", 0.6882, 0.4866, 0.9659], ["Ti", 0.3885, 0.336, 0.459], ["Nb", 0.6068, 0.3863, 0.683], ["Nb", 0.1537, 0.6739, 0.5618], ["O", 0.9495, 0.9712, 0.4229], ["O", 0.8085, 0.3025, 0.9206], ["Nb", 0.2102, 0.7952, 0.4727], ["O", 0.7407, 0.6525, 0.9037], ["Nb", 0.3762, 0.1477, 0.671], ["Nb", 0.1396, 0.679, 0.7424], ["O", 0.4731, 0.4522, 0.4313], ["O", 0.989, 0.6717, 0.8419], ["O", 0.9792, 0.3951, 0.6875], ["O", 0.9771, 0.4225, 0.8327], ["O", 0.4725, 0.8994, 0.6072], ["O", 0.4639, 0.0111, 0.6743], ["O", 0.2339, 0.6772, 0.5098], ["Nb", 0.6074, 0.5852, 0.9273], ["O", 0.9113, 0.1135, 0.8853], ["O", 0.1828, 0.505, 0.5604], ["O", 0.3244, 0.0178, 0.8008], ["Nb", 0.3922, 0.1621, 0.7799], ["Nb", 0.4428, 0.0314, 0.4861], ["O", 0.7525, 0.0247, 0.9522], ["O", 0.2434, 0.1328, 0.8806], ["Nb", 0.855, 0.5952, 0.5258], ["Nb", 0.6418, 0.2693, 0.9216], ["O", 0.7459, 0.2913, 0.6643], ["Nb", 0.1334, 0.3755, 0.5245], ["O", 0.1172, 0.7038, 0.8989], ["O", 0.5656, 0.7034, 0.9668], ["O", 0.8812, 0.6508, 0.6665], ["O", 0.8271, 0.9852, 0.4932], ["O", 0.4871, 0.285, 0.6633], ["O", 0.5311, 0.6712, 0.7755], ["O", 0.771, 0.9891, 0.8417], ["Nb", 0.935, 0.684, 0.9055], ["O", 0.2817, 0.9395, 0.4853], ["O", 0.5253, 0.7796, 0.6899], ["O", 0.2872, 0.2733, 0.4245], ["O", 0.0717, 0.2871, 0.8963], ["O", 0.0315, 0.2014, 0.966], ["O", 0.2742, 0.3862, 0.4953], ["Nb", 0.8978, 0.3703, 0.4667], ["O", 0.8003, 0.8556, 0.7142], ["O", 0.7858, 0.6455, 0.81]]}, "definitions": "The barrier for holes is the channel's valence edge less the insulator's, and that for electrons is the insulator's conduction edge less the channel's. By our own rule, the glass's valence edge passes over one filled level for every 20 anions, which in oxides usually puts it 0.2 to 0.7 eV under the highest, and with nitrogen can put it further. Its conduction edge passes over up to as many empty levels that are spread over fewer than ten atoms.", "notes_on_the_results": {"why_null": "Most of this design's stacks have no gap, so charge can cross their interfaces and pin the line-up. The mean barriers are left null, as are those of each stack with no gap."}, "run_times": ["r²SCAN and HSE06 on the channel's crystal in our DFT code (8 atoms): 26 s on 16 vCPUs (Intel Xeon).", "melt, quench and vibrations of the glass with PET-MAD, 6 runs (102 atoms): 1,759 to 2,333 s each on 4 vCPUs (AMD EPYC).", "r²SCAN relaxation of the glass in our DFT code, 6 runs (102 atoms): 398 to 823 s each on 16 vCPUs (AMD EPYC).", "levels of the glass in our DFT code, once with HSE06 and twice with dielectric-dependent PBE0, 6 runs (102 atoms): 441 to 710 s each on 16 vCPUs (AMD EPYC).", "melt and quench of the insulator on the channel with PET-MAD, 10 runs (223 atoms): 763 to 1,751 s each on 16 vCPUs (AMD EPYC, Intel Xeon).", "r²SCAN relaxation of the stack in our DFT code, 10 runs (223 atoms): 182 to 575 s each on 16 vCPUs (AMD EPYC, Intel Xeon)."]}